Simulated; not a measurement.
{"formula": "KClO4", "space_group": "F-43m", "property": "elastic stiffness", "method": {"name": "r²SCAN, from the stresses under strains of about 1% with the atoms relaxed, at 0 K", "program": "dft", "known_error": "In our tests of r²SCAN on semiconductors and insulators without moments, the bulk modulus was typically 6% from the measured one (167 crystals), and the shear modulus 4%, mostly too high (57)."}, "notes": ["The constants are the independent ones, in Voigt's notation.", "The first three moduli are a polycrystal's, as Hill's means of Reuss's and Voigt's bounds, and they give the sound speeds and the Debye temperature. The hydrostatic bulk modulus is a single crystal's, in the limit of zero pressure. The minimum conductivity is Cahill's estimate of what vibrations alone would carry in the same solid fully disordered, at high temperature, and isn't the crystal's.", "An elastically stable crystal can still have unstable vibrations.", "The remaining notes are on the crystal's structure and ground state.", "A real form can lie above another if it is made at high pressure or temperature. DFT can also misrank two forms, as r²SCAN puts rutile above anatase, and hcp Co above bcc.", "The gap in r²SCAN is typically 20 to 30% too narrow, by our tests."], "structure": {"cell": {"a": 7.459}, "sites": [["K", "4a", 0, 0, 0], ["Cl", "4b", 0.5, 0.5, 0.5], ["O", "16e", 0.3877, 0.3877, 0.3877]], "relaxed_in": "r²SCAN", "starting_structure": "a calculated one from the Materials Project"}, "values": {"bulk_modulus_GPa": 18.0, "shear_modulus_GPa": 9.0, "young_modulus_GPa": 23.2, "poisson_ratio": 0.29, "elastically_stable": true, "elastic_constants_GPa": {"C11": 27.5, "C12": 13.3, "C44": 10.6}, "density_g_per_cm3": 2.22, "hydrostatic_bulk_modulus_GPa": 18.0, "bulk_modulus_bounds_GPa": [18.0, 18.0], "shear_modulus_bounds_GPa": [8.8, 9.2], "universal_anisotropy_index": 0.2, "bulk_over_shear_modulus": 2.0, "young_moduli_along_x_y_z_GPa": [18.8, 18.8, 18.8], "linear_compressibilities_along_x_y_z_per_TPa": [18.5, 18.5, 18.5], "longitudinal_sound_speed_km_per_s": 3.68, "transverse_sound_speed_km_per_s": 2.02, "mean_sound_speed_km_per_s": 2.25, "debye_temperature_K": 259, "minimum_lattice_thermal_conductivity_W_per_m_K": 0.64}, "measured": ["Measured on KClO4 (Pnma): bulk modulus 19.3 GPa.", "Measured: density 2.177 g/cm³ (cubic, 613 K, X-ray density, X-ray powder diffraction)."], "ground_state": {"method": "r²SCAN", "program": "dft", "energy_above_hull_meV_per_atom": 86, "magnetic_order": "none"}, "notes_on_the_results": {"notes": ["The remaining notes are on the crystal's structure and ground state.", "Another structure of this formula, a measured one (COD 9011079) in space group Pnma, lies 58 meV per atom below the crystal."]}, "run_times": {"this_property": ["r²SCAN relaxation in a fixed cell for the elastic constants, 2 runs (6 atoms, 6×6×6 k-mesh, 4 steps): 10 to 13 s each on 4 vCPUs (Intel Xeon)."]}}